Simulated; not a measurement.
{"formula": "Eu(OH)I", "space_group": "C2/m", "property": "magnetic ground state among collinear orders", "method": {"name": "r²SCAN", "program": "dft", "known_error": "On compounds whose moments are Eu's in our tests, it told rightly whether a magnet has a net moment or is an antiferromagnet in 40 of 65, gave a net moment to 25 of the 51 antiferromagnets, and gave moments to all 6 that have no magnetic order. Its competing phases and elements may have used any of our builds. Put on one zero, their energies agreed within 0.13 meV per atom in nine of ten, but about one magnetic run in fifty ended in another state."}, "notes": ["The moments are spins alone, and a site's is that within a sphere whose radius is about 0.4 of its atom's shortest bond.", "The values with spin–orbit coupling rest on a further run, with no atom moved and the spins started along c. All the others leave it out.", "r²SCAN can make the volume of a compound of divalent Eu 5% too small.", "r²SCAN puts europium's filled 4f states too high, so the real gap may be much wider than r²SCAN's.", "With spin–orbit coupling a gap in r²SCAN is usually too narrow, so it needn't be nearer the real one than the gap without."], "caution": "Some of these results are doubtful; see the notes after them.", "structure": {"cell": {"a": 12.005, "b": 4.341, "c": 7.47, "beta": 108.24}, "sites": [["Eu", "4i", 0.2005, 0, 0.2788], ["O", "4i", 0.3407, 0, 0.5995], ["H", "4i", 0.4229, 0, 0.6096], ["I", "4i", 0.1006, 0, 0.8045]], "relaxed_in": "r²SCAN", "starting_structure": "a calculated one, made by putting other elements into a structure from the Materials Project or the Crystallography Open Database and relaxing it with the learned potential PET-OMat"}, "values": {"magnetic_order": "ferromagnetic", "kind_of_order_is_decided_in_this_method": true, "net_moment_μB_per_formula_unit": 7.0, "magnetisation_T": 0.88, "site_moments_μB": {"Eu": 6.74}, "with_spin_orbit": {"sizes_of_spin_moments_μB": {"Eu": 6.71}, "net_spin_moment_μB_per_formula_unit": 6.98}, "without_it_on_the_same_k_points": {"sizes_of_spin_moments_μB": {"Eu": 6.74}, "net_spin_moment_μB_per_formula_unit": 7.0}, "list_of_orders": [{"order": "parallel spins", "energy_meV_per_magnetic_atom": 0}, {"order": "spins opposed in none of the Eu–Eu pairs at 3.82 Å, all at 5.16 Å, all at 5.29 Å and none at 6.38 Å", "energy_meV_per_magnetic_atom": 1.1}, {"order": "spins opposed in none of the Eu–Eu pairs at 3.82 Å, none at 5.16 Å, all at 5.29 Å and all at 6.38 Å", "energy_meV_per_magnetic_atom": 2.0}, {"order": "spins opposed in none of the Eu–Eu pairs at 3.82 Å, all at 5.16 Å, none at 5.29 Å and all at 6.38 Å", "energy_meV_per_magnetic_atom": 2.3}, {"order": "spins opposed in all of the Eu–Eu pairs at 3.82 Å, none at 5.16 Å, none at 5.29 Å and none at 6.38 Å", "energy_meV_per_magnetic_atom": 3.2}]}, "ground_state": {"method": "r²SCAN", "program": "dft", "energy_above_hull_meV_per_atom": 0}, "notes_on_the_results": {"notes": ["By their coarse meshes of k-points, the list's energies can be several meV off.", "Going by its formulas, the lowest mixture of competing phases holds more trivalent Eu than the crystal does. r²SCAN binds that ion too weakly, and so puts the crystal too low against that mixture.", "This is the lowest state found from 13 collinear starts. The list's distances and energies, per Eu, are from rougher runs with fewer k-points, on the structure relaxed from parallel spins. With the full k-points, and relaxed only where that promised a gain, the best other state lies 1.1 meV per Eu higher. The list leaves out further states, from +3.1 up."]}}